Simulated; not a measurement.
{"material": "NbCrN on 3C-SiC(110)", "family": "contacts to silicon carbide", "design": {"semiconductor": "3C-SiC", "face": "(110)", "contact": "NbCrN"}, "name": "NbCrN on 3C-SiC(110)", "semiconductor": "3C-SiC", "semiconductor_face": "(110)", "contact": "NbCrN", "contact_structure": "relaxed from COD 1528599", "contact_space_group": "P4/nmm", "spin": "none, so any magnetic order is left out", "terminating_element": null, "segregated_element": null, "method": "Periodic cells of alternating semiconductor and contact, each with two interfaces and its own orientation of the contact, which takes the strain. The learned potential PET-MAD chose each cell's endings and arrangement. Our DFT code then relaxed all but the semiconductor's middle in r²SCAN (PAW, 480 eV). A barrier joins r²SCAN's Fermi level to the bulk's HSE06 band edges through the electrostatic potential in that middle, with spin–orbit coupling in the valence edge. It and the interface energy are means of the cell's two interfaces. The interface energy is against the bulk semiconductor and the strained contact, whose strain energy is the learned potential's, at the chemical potentials given, which are in the middle of any range that is left free, and against the pure element for any added atoms. That with no reservoir has each cell at the potentials that favour it least, of those that the two crystals allow. A relaxation has settled once its forces are under 0.12 eV/Å and the next step promises under 0.03 eV, or once they are under 0.35 eV/Å and two steps have gained under 0.03 eV.", "check_against_measurements": {"summary": "This method failed its comparison with measurements on such contacts. Against 8 published barriers of cleanly laid or reacted contacts on bare 6H-SiC, it was 0.39 eV off (root mean square), and 0.18 eV too high on average. Seven more, on oxygen-covered 3C-SiC, were 0.71 eV too low. Over all 15, the difference between two contacts was 0.51 eV off, which is worse than the 0.41 eV of predicting none, and had the right sign in only 12 of 23 pairs that differ by 0.2 eV or more. Most compounds, and interface energies, are unchecked. The calculated gaps are 0.11 to 0.14 eV under the measured ones in Hara's thesis (Kyoto University). So these values are this method's, and aren't known to be a real contact's.", "properties": {}}, "notes": ["with one cell, the barrier is that of the arrangement found, and another search could give a different one", "every interface is clean and at 0 K; the search lets the outer 3 to 4 Å of each crystal mix, which for a reactive metal can take up most or all of the contact, as that may be only 11 Å thick", "the search is short and can miss the lowest arrangement, and the barriers have no image lowering or band bending", "the k-mesh is shifted to leave out the zone's centre, so states at a band's very edge aren't sampled; a negative barrier means that the Fermi level lies in the band, and its size is rough", "VASP supplied the band edges' small steps from the k-mesh to the true extrema, and the spin–orbit shift"], "electron_barrier_eV": 0.37, "hole_barrier_eV": 1.85, "hse06_band_gap_eV": 2.22, "interface_energy_J_per_m2": 0.92, "interface_energy_with_no_reservoir_J_per_m2": 2.52, "values_are": "means over the cells", "cells_without_a_result": 0, "barrier_standard_error_eV": 0.27, "barrier_standard_error_is": "from the 0.27 eV by which such a contact's cells usually scatter", "chemical_potentials_against_the_elements_eV": {"Si": -0.36, "C": -0.36, "Nb": -0.89, "Cr": -0.89, "N": -0.89}, "cells": [{"contact_face": "(001)", "contact_strains_percent": [2.3, -3.5], "area_angstrom2": 53.6, "formula": "C60Cr24N36Nb36Si60", "electron_barrier_eV": 0.37, "hole_barrier_eV": 1.85, "interface_energy_J_per_m2": 0.92, "rough_electron_barriers_at_the_semiconductors_upper_and_lower_faces_from_the_field_in_its_middle_eV": [0.2, 0.54], "k_mesh": [4, 4, 1], "largest_force_eV_per_angstrom": 0.078, "relaxation_settled": true, "thickest_mixed_layer_angstrom": 0.0, "contact_atoms": 96, "contact_atoms_over_3.6_angstrom_from_the_semiconductors": 72, "structure_from_the_learned_potential": {"lattice_angstrom": [[6.157, 0.0, 0.0], [0.0, 8.707, 0.0], [1.539, -0.58, 43.322]], "species": ["Nb", "Nb", "Nb", "Nb", "Nb", "Nb", "N", "N", "N", "N", "N", "N", "N", "N", "N", "N", "Nb", "Nb", "Nb", "Nb", "Nb", "Nb", "N", "N", "C", "C", "C", "C", "Si", "Si", "Si", "Si", "Si", "Si", "Si", "Si", "C", "C", "C", "C", "C", "C", "C", "C", "Si", "Si", "Si", "Si", "Si", "C", "Si", "Si", "C", "Si", "C", "C", "Si", "C", "Si", "C", "Si", "C", "Si", "C", "Si", "C", "Si", "C", "Si", "C", "Si", "C", "Si", "C", "Si", "C", "Si", "C", "Si", "C", "Si", "C", "Si", "C", "Si", "C", "Si", "C", "Si", "C", "Si", "C", "Si", "C", "Si", "C", "Si", "C", "Si", "C", "Si", "C", "Si", "C", "Si", "C", "Si", "C", "Si", "C", "Si", "C", "Si", "C", "Si", "C", "Si", "C", "Si", "C", "Si", "Si", "C", "C", "Si", "Si", "C", "C", "C", "C", "Si", "Si", "C", "C", "Si", "Si", "Si", "Si", "Si", "Si", "C", "C", "C", "C", "Nb", "Nb", "Nb", "Nb", "Nb", "Nb", "N", "N", "N", "N", "N", "N", "N", "N", "N", "N", "N", "N", "Nb", "Nb", "Nb", "Nb", "Nb", "Nb", "Cr", "Cr", "Cr", "Cr", "Cr", "Cr", "Cr", "Cr", "Cr", "Cr", "Cr", "Cr", "Nb", "Nb", "Nb", "Nb", "Nb", "Nb", "N", "N", "N", "N", "N", "N", "N", "N", "N", "N", "N", "N", "Nb", "Nb", "Nb", "Nb", "Nb", "Nb", "Cr", "Cr", "Cr", "Cr", "Cr", "Cr", "Cr", "Cr", "Cr", "Cr", "Cr", "Cr"], "cartesian_positions_angstrom": [[4.62, 7.271, -16.291], [1.541, 7.271, -16.291], [1.54, 1.475, -16.276], [4.618, 1.475, -16.276], [1.541, 4.396, -16.27], [4.62, 4.396, -16.27], [3.08, 2.933, -16.08], [0.002, 2.933, -16.08], [3.081, 0.023, -16.052], [0.002, 0.023, -16.052], [3.081, 5.831, -16.048], [0.002, 5.831, -16.048], [4.619, 7.281, -14.113], [1.54, 7.281, -14.113], [1.541, 4.4, -14.056], [4.619, 4.4, -14.056], [-0.001, 2.859, -13.863], [3.078, 2.859, -13.863], [3.078, 0.066, -13.793], [-0.0, 0.066, -13.793], [3.078, 5.858, -13.497], [-0.001, 5.858, -13.497], [1.539, 1.451, -12.983], [4.618, 1.451, -12.983], [3.078, 7.616, -11.674], [-0.0, 7.616, -11.674], [-0.001, 3.302, -11.549], [3.078, 3.302, -11.549], [4.619, 6.551, -11.448], [1.54, 6.552, -11.448], [1.539, 2.265, -11.442], [4.617, 2.265, -11.442], [3.078, 8.688, -10.075], [-0.0, 8.688, -10.075], [0.0, 4.376, -10.035], [3.078, 4.377, -10.035], [1.539, 1.063, -10.015], [4.618, 1.062, -10.015], [4.618, 5.449, -9.955], [1.539, 5.45, -9.955], [-0.0, 7.628, -8.493], [3.078, 7.628, -8.493], [3.079, 3.263, -8.486], [-0.0, 3.262, -8.486], [4.617, 2.169, -8.465], [1.54, 2.17, -8.466], [1.539, 6.541, -8.445], [4.618, 6.541, -8.445], [0.0, 0.005, -6.938], [4.618, 1.089, -6.928], [3.078, 4.351, -6.935], [3.078, 0.005, -6.939], [1.539, 1.09, -6.929], [0.0, 4.351, -6.935], [4.618, 5.443, -6.921], [1.539, 5.443, -6.921], [4.618, 6.532, -5.385], [3.078, 3.266, -5.391], [4.618, 2.178, -5.387], [3.078, 7.622, -5.395], [1.539, 6.532, -5.385], [6.157, 3.266, -5.391], [1.539, 2.178, -5.387], [6.157, 7.621, -5.395], [0.0, 0.0, -3.848], [4.618, 5.442, -3.848], [0.0, 4.354, -3.848], [4.618, 1.088, -3.848], [3.079, 0.0, -3.848], [1.539, 5.442, -3.848], [3.079, 4.354, -3.848], [1.539, 1.088, -3.848], [1.539, 2.177, -2.309], [0.0, 7.619, -2.309], [1.539, 6.531, -2.309], [0.0, 3.265, -2.309], [4.618, 2.177, -2.309], [3.079, 7.619, -2.309], [4.618, 6.531, -2.309], [3.079, 3.265, -2.309], [3.079, 4.354, -0.77], [1.539, 1.088, -0.77], [3.079, 0.0, -0.77], [1.539, 5.442, -0.77], [6.157, 4.354, -0.77], [4.618, 1.088, -0.77], [6.157, 0.0, -0.77], [4.618, 5.442, -0.77], [4.618, 6.531, 0.77], [3.079, 3.265, 0.77], [4.618, 2.177, 0.77], [3.079, 7.619, 0.77], [1.539, 6.531, 0.77], [0.0, 3.265, 0.77], [1.539, 2.177, 0.77], [0.0, 7.619, 0.77], [0.0, 0.0, 2.309], [4.618, 5.442, 2.309], [0.0, 4.354, 2.309], [4.618, 1.088, 2.309], [3.079, 0.0, 2.309], [1.539, 5.442, 2.309], [3.079, 4.354, 2.309], [1.539, 1.088, 2.309], [1.539, 2.177, 3.848], [0.0, 7.619, 3.848], [1.539, 6.531, 3.848], [0.0, 3.265, 3.848], [4.618, 2.177, 3.848], [3.079, 7.619, 3.848], [4.618, 6.531, 3.848], [3.079, 3.265, 3.848], [3.078, 4.359, 5.398], [1.539, 1.089, 5.376], [3.079, -0.01, 5.387], [1.539, 5.437, 5.395], [0.0, 4.359, 5.398], [4.618, 1.09, 5.376], [0.0, -0.01, 5.387], [4.618, 5.436, 5.394], [4.618, 2.209, 6.885], [1.539, 2.209, 6.884], [0.0, 7.577, 6.933], [3.079, 7.577, 6.933], [1.54, 6.492, 6.948], [4.618, 6.491, 6.947], [0.0, 3.298, 6.969], [3.079, 3.298, 6.968], [4.618, 1.075, 8.331], [1.54, 1.075, 8.331], [0.001, 0.026, 8.41], [3.079, 0.025, 8.41], [4.618, 5.427, 8.571], [1.54, 5.426, 8.571], [3.079, 4.315, 8.605], [0.0, 4.315, 8.605], [1.541, 2.038, 9.891], [4.619, 2.038, 9.891], [4.62, 6.739, 9.946], [1.542, 6.739, 9.946], [0.002, 7.852, 10.043], [3.08, 7.852, 10.043], [3.08, 3.095, 10.152], [0.001, 3.095, 10.152], [3.081, 0.912, 11.81], [0.002, 0.912, 11.81], [-0.0, 6.712, 12.079], [3.078, 6.712, 12.079], [3.08, 3.797, 12.276], [0.002, 3.797, 12.276], [1.542, 8.236, 12.518], [4.62, 8.236, 12.518], [4.619, 5.208, 12.568], [1.541, 5.208, 12.568], [4.618, 2.321, 12.582], [1.54, 2.321, 12.582], [0.001, 6.714, 14.51], [3.08, 6.714, 14.51], [3.079, 3.796, 14.578], [0.001, 3.796, 14.578], [0.001, 0.901, 14.616], [3.08, 0.901, 14.616], [1.539, 8.18, 14.762], [4.618, 8.18, 14.762], [1.54, 2.317, 14.82], [4.618, 2.317, 14.82], [1.54, 5.264, 14.816], [4.618, 5.264, 14.816], [3.079, 6.716, 16.563], [3.079, 3.806, 16.587], [3.08, 0.893, 16.622], [0.001, 6.716, 16.563], [0.0, 3.806, 16.587], [0.001, 0.893, 16.622], [4.62, 5.258, 17.84], [4.62, 2.353, 17.858], [4.62, 8.152, 17.847], [1.541, 5.258, 17.84], [1.541, 2.353, 17.858], [1.541, 8.152, 17.847], [3.08, 6.704, 19.596], [3.08, 3.803, 19.6], [3.08, 0.899, 19.608], [0.001, 6.704, 19.596], [0.001, 3.803, 19.6], [0.001, 0.899, 19.608], [4.62, 5.253, 19.891], [4.62, 2.349, 19.905], [4.62, 8.155, 19.9], [1.541, 5.253, 19.891], [1.541, 2.349, 19.905], [1.541, 8.155, 19.9], [3.079, 6.707, 21.939], [3.079, 3.803, 21.941], [3.08, 0.901, 21.959], [0.001, 6.707, 21.939], [0.001, 3.803, 21.941], [0.001, 0.901, 21.959], [4.618, 5.256, 22.236], [4.618, 2.352, 22.248], [4.618, 8.157, 22.248], [1.54, 5.256, 22.236], [1.54, 2.352, 22.248], [1.54, 8.157, 22.248], [3.079, 6.707, 23.988], [3.079, 3.806, 23.989], [3.079, 0.903, 24.011], [0.0, 6.707, 23.988], [0.001, 3.806, 23.989], [0.001, 0.903, 24.011], [4.62, 5.255, 25.239], [4.619, 2.369, 25.257], [4.618, 8.141, 25.258], [1.541, 5.255, 25.239], [1.541, 2.369, 25.257], [1.54, 8.141, 25.258]]}, "structure_relaxed_in_r2scan": {"lattice_angstrom": [[6.157, 0.0, 0.0], [0.0, 8.707, 0.0], [1.54, -0.608, 43.332]], "species": ["Nb", "Nb", "Nb", "Nb", "Nb", "Nb", "N", "N", "N", "N", "N", "N", "N", "N", "N", "N", "Nb", "Nb", "Nb", "Nb", "Nb", "Nb", "N", "N", "C", "C", "C", "C", "Si", "Si", "Si", "Si", "Si", "Si", "Si", "Si", "C", "C", "C", "C", "C", "C", "C", "C", "Si", "Si", "Si", "Si", "Si", "C", "Si", "Si", "C", "Si", "C", "C", "Si", "C", "Si", "C", "Si", "C", "Si", "C", "Si", "C", "Si", "C", "Si", "C", "Si", "C", "Si", "C", "Si", "C", "Si", "C", "Si", "C", "Si", "C", "Si", "C", "Si", "C", "Si", "C", "Si", "C", "Si", "C", "Si", "C", "Si", "C", "Si", "C", "Si", "C", "Si", "C", "Si", "C", "Si", "C", "Si", "C", "Si", "C", "Si", "C", "Si", "C", "Si", "C", "Si", "C", "Si", "C", "Si", "Si", "C", "C", "Si", "Si", "C", "C", "C", "C", "Si", "Si", "C", "C", "Si", "Si", "Si", "Si", "Si", "Si", "C", "C", "C", "C", "Nb", "Nb", "Nb", "Nb", "Nb", "Nb", "N", "N", "N", "N", "N", "N", "N", "N", "N", "N", "N", "N", "Nb", "Nb", "Nb", "Nb", "Nb", "Nb", "Cr", "Cr", "Cr", "Cr", "Cr", "Cr", "Cr", "Cr", "Cr", "Cr", "Cr", "Cr", "Nb", "Nb", "Nb", "Nb", "Nb", "Nb", "N", "N", "N", "N", "N", "N", "N", "N", "N", "N", "N", "N", "Nb", "Nb", "Nb", "Nb", "Nb", "Nb", "Cr", "Cr", "Cr", "Cr", "Cr", "Cr", "Cr", "Cr", "Cr", "Cr", "Cr", "Cr"], "cartesian_positions_angstrom": [[4.618, 7.305, -16.343], [1.539, 7.305, -16.343], [1.539, 1.52, -16.305], [4.618, 1.52, -16.305], [1.539, 4.451, -16.319], [4.618, 4.451, -16.319], [3.079, 2.98, -16.101], [0.0, 2.98, -16.101], [3.079, 0.061, -16.076], [0.0, 0.061, -16.076], [3.079, 5.878, -16.042], [0.0, 5.878, -16.042], [4.618, 7.304, -14.164], [1.539, 7.304, -14.163], [1.539, 4.458, -14.106], [4.618, 4.458, -14.106], [0.0, 2.867, -13.899], [3.079, 2.867, -13.898], [3.079, 0.151, -13.857], [0.0, 0.151, -13.857], [3.079, 5.9, -13.555], [0.0, 5.9, -13.555], [1.539, 1.45, -12.967], [4.618, 1.45, -12.967], [3.078, 7.597, -11.659], [0.0, 7.597, -11.659], [0.0, 3.303, -11.538], [3.078, 3.303, -11.539], [4.618, 6.565, -11.435], [1.539, 6.564, -11.435], [1.539, 2.267, -11.442], [4.618, 2.267, -11.442], [3.079, 8.693, -10.073], [-0.0, 8.693, -10.073], [-0.0, 4.371, -10.032], [3.079, 4.371, -10.032], [1.539, 1.061, -10.014], [4.618, 1.062, -10.014], [4.618, 5.445, -9.959], [1.539, 5.444, -9.959], [0.0, 7.626, -8.49], [3.078, 7.626, -8.49], [3.078, 3.261, -8.482], [0.001, 3.261, -8.482], [4.618, 2.166, -8.467], [1.539, 2.165, -8.468], [1.539, 6.539, -8.447], [4.618, 6.539, -8.447], [-0.0, 0.002, -6.94], [4.618, 1.089, -6.927], [3.079, 4.348, -6.934], [3.079, 0.002, -6.94], [1.539, 1.088, -6.927], [-0.0, 4.348, -6.935], [4.618, 5.441, -6.92], [1.539, 5.44, -6.92], [4.618, 6.53, -5.387], [3.078, 3.264, -5.388], [4.618, 2.176, -5.389], [3.078, 7.62, -5.393], [1.539, 6.529, -5.388], [6.157, 3.265, -5.388], [1.539, 2.176, -5.389], [6.157, 7.62, -5.393], [0.0, 0.0, -3.848], [4.618, 5.442, -3.848], [0.0, 4.354, -3.848], [4.618, 1.088, -3.848], [3.079, 0.0, -3.848], [1.539, 5.442, -3.848], [3.079, 4.354, -3.848], [1.539, 1.088, -3.848], [1.539, 2.177, -2.309], [0.0, 7.619, -2.309], [1.539, 6.531, -2.309], [0.0, 3.265, -2.309], [4.618, 2.177, -2.309], [3.079, 7.619, -2.309], [4.618, 6.531, -2.309], [3.079, 3.265, -2.309], [3.079, 4.354, -0.77], [1.539, 1.088, -0.77], [3.079, 0.0, -0.77], [1.539, 5.442, -0.77], [6.157, 4.354, -0.77], [4.618, 1.088, -0.77], [6.157, 0.0, -0.77], [4.618, 5.442, -0.77], [4.618, 6.531, 0.77], [3.079, 3.265, 0.77], [4.618, 2.177, 0.77], [3.079, 7.619, 0.77], [1.539, 6.531, 0.77], [0.0, 3.265, 0.77], [1.539, 2.177, 0.77], [0.0, 7.619, 0.77], [0.0, 0.0, 2.309], [4.618, 5.442, 2.309], [0.0, 4.354, 2.309], [4.618, 1.088, 2.309], [3.079, 0.0, 2.309], [1.539, 5.442, 2.309], [3.079, 4.354, 2.309], [1.539, 1.088, 2.309], [1.539, 2.177, 3.848], [0.0, 7.619, 3.848], [1.539, 6.531, 3.848], [0.0, 3.265, 3.848], [4.618, 2.177, 3.848], [3.079, 7.619, 3.848], [4.618, 6.531, 3.848], [3.079, 3.265, 3.848], [3.078, 4.358, 5.397], [1.539, 1.088, 5.377], [3.079, -0.011, 5.392], [1.539, 5.437, 5.392], [0.0, 4.358, 5.397], [4.618, 1.088, 5.377], [-0.0, -0.01, 5.392], [4.618, 5.437, 5.392], [4.618, 2.202, 6.89], [1.54, 2.202, 6.89], [0.0, 7.581, 6.941], [3.079, 7.581, 6.941], [1.539, 6.495, 6.942], [4.618, 6.495, 6.942], [0.0, 3.295, 6.964], [3.079, 3.295, 6.964], [4.618, 1.07, 8.342], [1.54, 1.07, 8.342], [0.0, 0.016, 8.436], [3.079, 0.016, 8.436], [4.617, 5.426, 8.55], [1.539, 5.426, 8.55], [3.078, 4.325, 8.588], [-0.0, 4.325, 8.588], [1.54, 2.047, 9.89], [4.618, 2.047, 9.89], [4.618, 6.686, 9.964], [1.54, 6.686, 9.964], [0.0, 7.836, 10.068], [3.079, 7.836, 10.068], [3.079, 3.11, 10.13], [0.001, 3.111, 10.13], [3.079, 0.951, 11.821], [0.0, 0.951, 11.821], [0.0, 6.746, 12.074], [3.079, 6.746, 12.074], [3.079, 3.892, 12.216], [0.001, 3.892, 12.216], [1.54, 8.274, 12.535], [4.618, 8.274, 12.535], [4.618, 5.265, 12.628], [1.54, 5.265, 12.629], [4.618, 2.352, 12.544], [1.54, 2.352, 12.544], [0.001, 6.744, 14.512], [3.079, 6.744, 14.512], [3.079, 3.831, 14.552], [0.001, 3.831, 14.552], [0.001, 0.937, 14.601], [3.079, 0.937, 14.601], [1.54, 8.208, 14.799], [4.618, 8.208, 14.799], [1.54, 2.362, 14.822], [4.619, 2.362, 14.822], [1.54, 5.292, 14.829], [4.618, 5.292, 14.829], [3.079, 6.74, 16.573], [3.079, 3.832, 16.582], [3.079, 0.927, 16.61], [0.001, 6.74, 16.573], [0.001, 3.832, 16.582], [0.001, 0.927, 16.61], [4.619, 5.285, 17.856], [4.619, 2.38, 17.864], [4.619, 8.182, 17.857], [1.54, 5.285, 17.856], [1.54, 2.38, 17.864], [1.54, 8.182, 17.857], [3.08, 6.73, 19.587], [3.08, 3.826, 19.592], [3.08, 0.925, 19.595], [0.001, 6.73, 19.587], [0.001, 3.826, 19.592], [0.001, 0.925, 19.595], [4.619, 5.279, 19.9], [4.619, 2.376, 19.909], [4.619, 8.18, 19.905], [1.54, 5.279, 19.9], [1.54, 2.376, 19.909], [1.54, 8.18, 19.905], [3.08, 6.728, 21.924], [3.08, 3.824, 21.925], [3.08, 0.922, 21.938], [0.001, 6.728, 21.924], [0.001, 3.824, 21.925], [0.001, 0.922, 21.938], [4.619, 5.275, 22.239], [4.619, 2.372, 22.244], [4.619, 8.179, 22.243], [1.54, 5.275, 22.239], [1.54, 2.372, 22.244], [1.54, 8.179, 22.243], [3.08, 6.724, 23.97], [3.08, 3.826, 23.972], [3.08, 0.921, 23.986], [0.001, 6.724, 23.97], [0.001, 3.826, 23.972], [0.001, 0.921, 23.986], [4.619, 5.269, 25.229], [4.619, 2.375, 25.236], [4.619, 8.167, 25.238], [1.54, 5.269, 25.229], [1.54, 2.375, 25.236], [1.54, 8.167, 25.238]]}}], "notes_on_the_results": {"notes": ["the search could add or remove atoms at the chemical potentials given, as if from a reservoir, and the interface energy includes what that gained; had the two crystals been their only source, with pure elements left over, the same cells would give 2.52 J/m², or less if those elements reacted in turn"]}, "run_times": ["structure search with the learned potential PET-MAD (216 atoms): 1,127 s on 16 vCPUs (AMD EPYC).", "r²SCAN relaxation in our DFT code (216 atoms): 468 s on 16 vCPUs (AMD EPYC).", "r²SCAN single point in our DFT code (216 atoms): 1,453 s on 16 vCPUs (AMD EPYC)."]}